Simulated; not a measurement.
{"material": "Er₃Si₅ on 4H-SiC(000-1)", "family": "contacts to silicon carbide", "design": {"semiconductor": "4H-SiC", "face": "(000-1)", "contact": "Er3Si5"}, "name": "Er₃Si₅ on 4H-SiC(000-1)", "semiconductor": "4H-SiC", "semiconductor_face": "(000-1)", "contact": "Er3Si5", "contact_structure": "AlB₂ type with ordered vacancies", "contact_space_group": "P-62m", "spin": "none, so any magnetic order is left out", "terminating_element": null, "segregated_element": null, "method": "Periodic cells of alternating semiconductor and contact, each with two interfaces and its own orientation of the contact, which takes the strain. The learned potential PET-MAD chose each cell's endings and arrangement. Our DFT code then relaxed all but the semiconductor's middle in r²SCAN (PAW, 480 eV). A barrier joins r²SCAN's Fermi level to the bulk's HSE06 band edges through the electrostatic potential in that middle, with spin–orbit coupling in the valence edge. It is the named face's, and the interface energy is the mean of that face's and the opposite one's. The interface energy is against the bulk semiconductor and the strained contact, whose strain energy is the learned potential's, at the chemical potentials given, which are in the middle of any range that is left free, and against the pure element for any added atoms. That with no reservoir has each cell at the potentials that favour it least, of those that the two crystals allow. A relaxation has settled once its forces are under 0.12 eV/Å and the next step promises under 0.03 eV, or once they are under 0.35 eV/Å and two steps have gained under 0.03 eV.", "check_against_measurements": {"summary": "This method failed its comparison with measurements on such contacts. Against 8 published barriers of cleanly laid or reacted contacts on bare 6H-SiC, it was 0.39 eV off (root mean square), and 0.18 eV too high on average. Seven more, on oxygen-covered 3C-SiC, were 0.71 eV too low. Over all 15, the difference between two contacts was 0.51 eV off, which is worse than the 0.41 eV of predicting none, and had the right sign in only 12 of 23 pairs that differ by 0.2 eV or more. Most compounds, and interface energies, are unchecked. The calculated gaps are 0.11 to 0.14 eV under the measured ones in Hara's thesis (Kyoto University). So these values are this method's, and aren't known to be a real contact's.", "properties": {}}, "known_limit": "Where our DFT code holds a lanthanide's 4f shell in the core, it uses pslibrary's PAW files with an added f projector. That projector was set by agreement with VASP, so a repeat in VASP isn't wholly independent.", "notes": ["with one cell, the barrier is that of the arrangement found, and another search could give a different one", "on this polar face the barrier is rough, as the potential's slope in the semiconductor's middle is followed in a straight line to the face", "the 4f electrons of Er are held in the core, as for a trivalent atom", "every interface is clean and at 0 K; the search lets the outer 3 to 4 Å of each crystal mix, which for a reactive metal can take up most or all of the contact, as that may be only 11 Å thick", "the search is short and can miss the lowest arrangement, and the barriers have no image lowering or band bending", "the k-mesh is shifted to leave out the zone's centre, so states at a band's very edge aren't sampled; a negative barrier means that the Fermi level lies in the band, and its size is rough", "VASP supplied the band edges' small steps from the k-mesh to the true extrema, and the spin–orbit shift", "the learned potential was given Y in place of Er", "the search could add or remove outer atoms, so the element that meets the contact needn't be the one that usually ends this face"], "electron_barrier_eV": 2.05, "hole_barrier_eV": 1.08, "hse06_band_gap_eV": 3.14, "interface_energy_J_per_m2": 1.2, "interface_energy_with_no_reservoir_J_per_m2": 1.38, "values_are": "means over the cells", "cells_without_a_result": 0, "barrier_standard_error_eV": 0.27, "barrier_standard_error_is": "from the 0.27 eV by which such a contact's cells usually scatter", "chemical_potentials_against_the_elements_eV": {"Si": -0.36, "C": -0.36, "Er": -1.27}, "cells": [{"contact_face": "(0001)", "contact_strains_percent": [-5.7, -5.7], "area_angstrom2": 32.8, "formula": "C37Er12Si55", "electron_barrier_eV": 2.05, "hole_barrier_eV": 1.08, "interface_energy_J_per_m2": 1.2, "rough_electron_barrier_at_the_opposite_face_eV": 1.25, "k_mesh": [6, 6, 1], "largest_force_eV_per_angstrom": 0.028, "relaxation_settled": true, "thickest_mixed_layer_angstrom": 0.0, "contact_atoms": 31, "contact_atoms_over_3.6_angstrom_from_the_semiconductors": 21, "structure_from_the_learned_potential": {"lattice_angstrom": [[6.152, 0.0, 0.0], [3.076, 5.327, 0.0], [-3.079, -1.776, 40.462]], "species": ["Er", "Er", "Er", "C", "Si", "Si", "Si", "Si", "Si", "Si", "Si", "Si", "C", "C", "C", "C", "Si", "Si", "Si", "Si", "C", "C", "C", "C", "Si", "Si", "Si", "Si", "C", "C", "C", "C", "Si", "Si", "Si", "Si", "C", "C", "C", "C", "Si", "Si", "Si", "Si", "C", "C", "C", "C", "Si", "Si", "Si", "Si", "C", "C", "C", "C", "Si", "Si", "Si", "Si", "C", "C", "C", "C", "Si", "Si", "Si", "Si", "C", "C", "C", "C", "Si", "Si", "Si", "Si", "C", "C", "C", "C", "Er", "Er", "Er", "Si", "Si", "Si", "Si", "Si", "Er", "Er", "Er", "Si", "Si", "Si", "Si", "Si", "Er", "Er", "Er", "Si", "Si", "Si", "Si", "Si"], "cartesian_positions_angstrom": [[0.548, 0.921, -14.955], [3.544, 2.688, -14.954], [6.664, 4.398, -14.954], [4.618, 0.894, -13.475], [5.261, 2.54, -12.748], [2.871, 0.636, -12.748], [8.794, 4.836, -12.749], [1.538, 2.672, -12.663], [4.684, 2.665, -10.406], [3.04, 5.273, -10.407], [3.045, 0.065, -10.406], [1.539, 2.668, -10.334], [4.615, 0.891, -9.78], [3.114, 3.514, -9.769], [1.484, 0.88, -9.769], [6.17, 3.607, -9.767], [4.614, 0.891, -7.872], [3.09, 3.542, -7.866], [1.52, 0.885, -7.866], [6.156, 3.573, -7.865], [7.703, 4.442, -7.257], [6.145, 1.79, -7.258], [3.069, 1.767, -7.258], [4.614, 4.442, -7.245], [3.074, 1.774, -5.353], [4.614, 4.442, -5.347], [6.149, 1.781, -5.353], [7.693, 4.442, -5.353], [4.614, 0.89, -4.724], [6.153, 3.555, -4.724], [1.535, 0.89, -4.724], [3.076, 3.551, -4.724], [4.614, 0.888, -2.832], [6.152, 3.552, -2.832], [1.538, 0.888, -2.832], [3.076, 3.552, -2.832], [0.0, 0.0, -2.209], [7.69, 2.664, -2.209], [6.152, 5.327, -2.209], [4.614, 2.664, -2.209], [0.0, 0.0, -0.315], [7.69, 2.664, -0.315], [6.152, 5.327, -0.315], [4.614, 2.664, -0.315], [4.614, 0.888, 0.315], [6.152, 3.552, 0.315], [1.538, 0.888, 0.315], [3.076, 3.552, 0.315], [4.614, 0.888, 2.203], [6.152, 3.552, 2.203], [1.538, 0.888, 2.203], [3.076, 3.552, 2.203], [3.076, 1.776, 2.826], [4.614, 4.44, 2.826], [6.152, 1.776, 2.826], [7.69, 4.44, 2.826], [3.075, 1.776, 4.722], [4.613, 4.439, 4.723], [6.152, 1.775, 4.722], [7.688, 4.438, 4.722], [4.613, 0.887, 5.35], [6.15, 3.55, 5.354], [1.538, 0.886, 5.355], [3.075, 3.552, 5.355], [4.613, 0.885, 7.235], [6.153, 3.545, 7.246], [1.539, 0.889, 7.246], [3.071, 3.549, 7.247], [1.537, 2.66, 7.859], [4.607, 2.653, 7.864], [3.084, -0.005, 7.864], [6.148, 0.006, 7.864], [3.064, 0.007, 9.76], [4.626, 2.666, 9.762], [3.072, 5.309, 9.762], [7.689, 2.66, 9.764], [3.06, 3.566, 10.379], [6.142, 3.525, 10.382], [1.561, 0.888, 10.383], [4.613, 0.885, 10.506], [6.526, 1.068, 12.447], [3.49, 2.47, 12.452], [6.862, 4.468, 12.453], [3.074, 4.443, 14.574], [5.368, 3.118, 14.575], [2.294, 0.449, 14.577], [7.676, 2.67, 14.6], [4.606, 0.891, 14.646], [3.521, 2.575, 16.776], [6.604, 0.986, 16.777], [6.76, 4.442, 16.776], [4.608, 0.892, 18.957], [7.679, 2.67, 18.959], [5.374, 3.11, 18.962], [3.067, 4.444, 18.963], [2.302, 0.455, 18.963], [3.516, 2.559, 21.142], [6.594, 1.003, 21.143], [6.78, 4.445, 21.143], [4.61, 0.893, 23.351], [7.681, 2.672, 23.369], [5.38, 3.112, 23.303], [3.068, 4.441, 23.303], [2.3, 0.46, 23.304]]}, "structure_relaxed_in_r2scan": {"lattice_angstrom": [[6.152, 0.0, 0.0], [3.076, 5.327, 0.0], [-3.087, -1.772, 40.181]], "species": ["Er", "Er", "Er", "C", "Si", "Si", "Si", "Si", "Si", "Si", "Si", "Si", "C", "C", "C", "C", "Si", "Si", "Si", "Si", "C", "C", "C", "C", "Si", "Si", "Si", "Si", "C", "C", "C", "C", "Si", "Si", "Si", "Si", "C", "C", "C", "C", "Si", "Si", "Si", "Si", "C", "C", "C", "C", "Si", "Si", "Si", "Si", "C", "C", "C", "C", "Si", "Si", "Si", "Si", "C", "C", "C", "C", "Si", "Si", "Si", "Si", "C", "C", "C", "C", "Si", "Si", "Si", "Si", "C", "C", "C", "C", "Er", "Er", "Er", "Si", "Si", "Si", "Si", "Si", "Er", "Er", "Er", "Si", "Si", "Si", "Si", "Si", "Er", "Er", "Er", "Si", "Si", "Si", "Si", "Si"], "cartesian_positions_angstrom": [[0.547, 0.914, -14.918], [3.556, 2.691, -14.926], [6.672, 4.406, -14.916], [4.614, 0.892, -13.477], [5.254, 2.563, -12.758], [2.842, 0.613, -12.759], [8.819, 4.826, -12.759], [1.538, 2.669, -12.68], [4.684, 2.663, -10.413], [3.039, 5.27, -10.413], [3.042, 0.065, -10.414], [1.538, 2.666, -10.343], [4.614, 0.89, -9.778], [3.11, 3.512, -9.764], [1.485, 0.881, -9.763], [6.17, 3.604, -9.764], [4.614, 0.889, -7.879], [3.091, 3.538, -7.87], [1.517, 0.884, -7.87], [6.157, 3.574, -7.87], [7.704, 4.442, -7.255], [6.144, 1.79, -7.255], [3.069, 1.764, -7.255], [4.614, 4.441, -7.244], [3.074, 1.772, -5.354], [4.614, 4.44, -5.349], [6.149, 1.781, -5.354], [7.695, 4.441, -5.354], [4.614, 0.889, -4.726], [6.154, 3.555, -4.725], [1.534, 0.889, -4.725], [3.077, 3.549, -4.725], [4.614, 0.888, -2.832], [6.152, 3.552, -2.832], [1.538, 0.888, -2.832], [3.076, 3.552, -2.832], [0.0, 0.0, -2.209], [7.69, 2.664, -2.209], [6.152, 5.327, -2.209], [4.614, 2.664, -2.209], [0.0, 0.0, -0.315], [7.69, 2.664, -0.315], [6.152, 5.327, -0.315], [4.614, 2.664, -0.315], [4.614, 0.888, 0.315], [6.152, 3.552, 0.315], [1.538, 0.888, 0.315], [3.076, 3.552, 0.315], [4.614, 0.888, 2.203], [6.152, 3.552, 2.203], [1.538, 0.888, 2.203], [3.076, 3.552, 2.203], [3.076, 1.776, 2.826], [4.614, 4.44, 2.826], [6.152, 1.776, 2.826], [7.69, 4.44, 2.826], [3.075, 1.776, 4.73], [4.613, 4.439, 4.728], [6.152, 1.775, 4.73], [7.688, 4.438, 4.73], [4.613, 0.887, 5.36], [6.148, 3.55, 5.361], [1.539, 0.885, 5.361], [3.076, 3.554, 5.361], [4.612, 0.887, 7.256], [6.151, 3.546, 7.259], [1.539, 0.89, 7.259], [3.07, 3.552, 7.26], [1.536, 2.662, 7.863], [4.604, 2.656, 7.882], [3.083, -0.005, 7.882], [6.148, 0.008, 7.883], [3.059, 0.0, 9.787], [4.619, 2.673, 9.787], [3.08, 5.314, 9.789], [7.687, 2.662, 9.772], [3.048, 3.57, 10.404], [6.144, 3.518, 10.404], [1.565, 0.897, 10.406], [4.611, 0.887, 10.533], [6.491, 1.153, 12.412], [3.448, 2.394, 12.409], [6.969, 4.458, 12.406], [3.092, 4.441, 14.508], [5.371, 3.119, 14.511], [2.298, 0.432, 14.514], [7.683, 2.67, 14.525], [4.611, 0.893, 14.582], [3.504, 2.536, 16.679], [6.578, 1.035, 16.673], [6.815, 4.439, 16.682], [4.605, 0.893, 18.841], [7.682, 2.667, 18.836], [5.379, 3.106, 18.838], [3.074, 4.443, 18.834], [2.296, 0.436, 18.834], [3.494, 2.522, 20.989], [6.571, 1.048, 20.992], [6.827, 4.443, 20.992], [4.608, 0.902, 23.167], [7.675, 2.674, 23.184], [5.369, 3.118, 23.09], [3.067, 4.444, 23.083], [2.308, 0.447, 23.082]]}}], "notes_on_the_results": {"notes": ["the search could add or remove atoms at the chemical potentials given, as if from a reservoir, and the interface energy includes what that gained; had the two crystals been their only source, with pure elements left over, the same cells would give 1.38 J/m², or less if those elements reacted in turn"]}, "run_times": ["structure search with the learned potential PET-MAD (104 atoms): 569 s on 16 vCPUs (AMD EPYC).", "r²SCAN relaxation in our DFT code (104 atoms): 163 s on 16 vCPUs (AMD EPYC).", "r²SCAN single point in our DFT code (104 atoms): 275 s on 16 vCPUs (AMD EPYC)."]}